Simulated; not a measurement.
{"material": "amorphous Si₈₀B₂₀ oxynitride with 40% N", "nominal_atomic_percent": {"B": 7.74, "N": 24.52, "O": 36.77, "Si": 30.97}, "how_its_cells_were_made": "The learned potential PET-MAD-S 1.6 cooled 6 melts of about 99 atoms (starting temperature 3900 to 4400 K) at 110 to 120 K/ps, with its pressure corrected to DFT's, to 45% of their starting temperature, and then to 300 K in a few ps. VASP, in r²SCAN+rVV10 without spin, then relaxed each glass's atoms and volume at 0 K. Springs kept the hot anions from pairing. So fast a quench leaves more disorder than a real glass has, and the composition may really crystallise or unmix.", "caution": "Some of these results are doubtful; see the notes after them.", "cells": 6, "density": {"method": "The volume that VASP's r²SCAN+rVV10 gave after the learned potential's quench.", "known_error": "It was 4% from the measured density (root mean square) in 45 oxide glasses and dense films.", "g_per_cm3": 2.54}, "thermal_conductivity": {"method": "Calculated by the harmonic theory of Allen and Feldman, in r²SCAN+rVV10 without spin, by our plane-wave PAW DFT code. That relaxed each cell's atoms again at its volume, to 0.003 eV/Å, and found its force constants by perturbation theory, at 500 eV and Γ. They were interpolated to 4×4×4 wavevectors, with the long-ranged forces of the Born charges. A mode's diffusivity sums its couplings to the others by the heat flux, and we gave that sum's delta function a Gaussian's standard deviation of 1.7 to 1.8 meV, which is four spacings of the lower half of the modes. The modes have Bose–Einstein statistics, and the structure is frozen at every temperature. Anharmonicity, the long free paths of sound waves, any electrons' heat and a film's interfaces are left out.", "known_error": "It usually reads low, and it failed its check on films. For about 55 bulk oxide glasses at room temperature, it gave a median 0.8 of the measured value, and 0.65 to 1.1 for eight in ten. About a quarter of those were measured as diffusivities, which we multiplied by our own heat capacities. For 19 oxide and nitride films the median was 0.8 too, but that range was 0.5 to 1.6, and it predicted the changes between one laboratory's films no better than assuming none. In–Zn and In–Ga–Zn oxides read 0.45 to 0.75, and no oxide of Hf or Zr could be checked. Other temperatures are nearly unchecked, and the cold values can be much lower still, as Si₃N₄'s was at 100 K.", "numerical_tests": "In tests on three to fourteen oxide cells each, other k-points, a higher cutoff or HSE06 moved the value at 300 K by under 2%. Twice the atoms moved Al₂O₃'s by 2%, and SiO₂'s by −1 ± 8%. VASP's force constants, with our own sum, agreed within 3% in two cells.", "cautions": ["Some of these results are doubtful; see the notes after them."], "at_300_k_w_per_m_k": 1.02, "its_standard_error_over_the_cells": 0.04, "by_cell_at_300_k_w_per_m_k": {"1": 0.884, "2": 0.898, "3": 1.12, "4": 1.09, "5": 1.04, "6": 1.11}, "thermal_diffusivity_at_300_k_mm2_per_s": 0.549, "by_temperature_w_per_m_k": {"100 K": 0.421, "150 K": 0.641, "200 K": 0.805, "250 K": 0.929, "300 K": 1.02, "400 K": 1.15, "500 K": 1.24, "600 K": 1.29}, "notes_on_the_results": {"cautions": ["In cell 3, halving or doubling the Gaussian changes the value at 100 K by 11%."]}}, "minimum_thermal_conductivity": {"method": "Cahill and Pohl's formula, for comparison, with the speeds of sound from Voigt's averages of VASP's r²SCAN+rVV10 elastic constants. For those a learned potential proposed how the ions follow a strain.", "known_error": "For about 75 oxides and nitrides, the value at 300 K was a median 1.0 times the measured one, and 0.7 to 1.6 for eight in ten. Such cells' Young's moduli average about a fifth under the measured ones, so the speeds are probably a tenth low.", "longitudinal_and_transverse_speeds_km_per_s": [7.82, 4.51], "at_300_k_w_per_m_k": 1.3, "at_high_temperature_w_per_m_k": 1.8}, "thermodynamics": {"method": "Our harmonic sums over the same r²SCAN+rVV10 modes of our DFT code, at constant volume.", "known_error": "They weren't checked against measurements. They leave out anharmonicity, expansion, the glass transition and the configurational entropy.", "heat_capacity_j_per_g_k": {"100 K": 0.215, "150 K": 0.37, "200 K": 0.508, "250 K": 0.629, "300 K": 0.733, "400 K": 0.893, "500 K": 1.0, "600 K": 1.08}, "vibrational_entropy_at_300_k_j_per_k_and_mole_of_atoms": 11.5, "zero_point_energy_mev_per_atom": 113.0}, "vibrations": {"method": "Our sums over the same harmonic r²SCAN+rVV10 modes and Allen–Feldman diffusivities of our DFT code, with the cells pooled. A participation ratio is 1 where all atoms share a mode's energy equally.", "known_error": "They weren't checked against measurements. In four cells of various glasses, VASP's wavenumbers agreed within about 5 cm⁻¹ (root mean square). So small a cell describes the lowest band poorly, and overstates a localised mode's participation ratio.", "columns": ["per cent of the modes", "their mean diffusivity in mm²/s", "per cent of the conductivity at 300 K", "their mean participation ratio at Γ", "per cent of the infrared intensity at Γ, by the Born charges of every cell"], "by_wavenumber_per_cm": {"0 to 100": [2.8, 1.172, 10.5, 0.32, 0.1], "100 to 200": [9.4, 0.785, 23.1, 0.45, 0.2], "200 to 300": [11.4, 0.663, 22.0, 0.45, 0.9], "300 to 400": [12.4, 0.569, 18.5, 0.48, 3.1], "400 to 500": [11.2, 0.425, 10.8, 0.45, 6.7], "500 to 600": [7.0, 0.356, 4.8, 0.41, 4.0], "600 to 700": [7.3, 0.356, 4.1, 0.33, 4.8], "700 to 800": [7.4, 0.273, 2.5, 0.32, 6.5], "800 to 900": [7.3, 0.192, 1.4, 0.25, 12.2], "900 to 1000": [6.3, 0.171, 0.8, 0.16, 18.1], "1000 to 1100": [6.8, 0.201, 0.7, 0.18, 16.9], "1100 to 1200": [5.1, 0.221, 0.5, 0.15, 11.0], "1200 to 1300": [2.7, 0.207, 0.2, 0.1, 6.6], "1300 to 1400": [1.9, 0.199, 0.1, 0.06, 5.6], "1400 to 1500": [0.7, 0.103, 0.0, 0.05, 1.8], "1500 to 1600": [0.1, 0.012, 0.0, 0.02, 0.3], "1600 to 1700": [0.1, 0.069, 0.0, 0.02, 0.3], "1800 to 1900": [0.1, 0.009, 0.0, 0.02, 0.1], "1900 to 2000": [0.1, 0.023, 0.0, 0.02, 0.6], "2000 to 2100": [0.1, 0.022, 0.0, 0.02, 0.3]}}, "dielectric_response": {"method": "Perturbation theory in r²SCAN+rVV10 by our DFT code, on a shifted 2×2×2 mesh, with the ions' part from the harmonic modes at Γ. One soft mode can dominate that part in a cell, so these are medians over every cell.", "known_error": "These weren't themselves checked against measurements. In 356 oxide cells both constants were a median 2% above those of a method in VASP, whose static constant erred by about 25% against measured oxides. That one was 1.6 to 1.8 times too high for five of nine films with much La or Zr, and only 0.4 to 0.6 of the four highest measured constants, those of Nb₂O₅, SrTa₂O₆, LaLuO₃ and a bismuth borate.", "electronic_dielectric_constant": 2.87, "static_dielectric_constant": 5.73, "mean_born_charges_e": {"B": 2.05, "N": -2.1, "O": -1.8, "Si": 3.27}}, "notes_on_the_results": {"caution": ["In these cells, as last relaxed in r²SCAN+rVV10 by our DFT code, boron has only two neighbours within 2 Å at 5 of 46 sites. The learned potential's fast quench often leaves such atoms, which a real glass needn't have. In r²SCAN+rVV10, cells with them typically have a harmonic mode at 1,800 to 2,100 cm⁻¹, which cells without them lack."]}, "run_times": ["r²SCAN+rVV10 relaxation, perturbation theory with a field and Allen–Feldman sums in our DFT code, 6 runs (98 to 101 atoms): 255 to 393 s each on 16 vCPUs (AMD EPYC)."]}